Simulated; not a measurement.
{"material": "Zn(0001) on SrVO₃(110) (cubic perovskite structure)", "family": "metal films on metallic oxides", "design": {"metal": "Zn(0001)", "substrate": "SrVO3(110)"}, "interface": "Zn(0001) on SrVO₃(110) (cubic perovskite structure)", "metal_structure": "hcp", "model": "A clean film on a clean face, at 0 K. It is strained to a common cell with at least six of its atoms to a layer, and never to a smaller one or a multiple of that, even where the two lattices match, so it usually meets the face at many different sites. The work of adhesion is the work to part them, or twice the metal's surface energy if that is less. The contact angle follows from it by the Young–Dupré equation.", "method": "r²SCAN+rVV10 with PAW at 450 eV, in the DFT code. The learned potential PET-MAD searched for the face's reconstruction and the film's placing, and DFT relaxed the lowest that it found, with the ceramic's lower half held and the film's outer layers rigid. There is no dipole correction. Each material's crystal and surface energy, and an insulator's band edges, were calculated once beforehand, and aren't among this design's timed runs.", "check_against_measurements": {"summary": "No measurement of wetting was found for these crystals, so the values are unchecked. On insulating oxides and halides, the same method's changes were 0.73 J/m² off, against 0.84 for predicting none.", "properties": {}}, "warnings": ["This face is polar, so half of its outermost plane was moved to the slab's other side. A real one may be compensated otherwise."], "caution": "Some of these results are doubtful; see the notes after them.", "work_of_adhesion_J_per_m2": 0.63, "work_to_part_J_per_m2": 0.63, "work_to_part_before_sides_relax_J_per_m2": 1.03, "work_to_part_by_PET_MAD_J_per_m2": 0.49, "given_back_as_sides_relax_J_per_m2": {"film": 0.28, "ceramic": 0.12}, "contact_angle_degrees": 84, "metal_surface_energy_J_per_m2": 0.58, "ceramic_surface_energy_mean_of_both_faces_J_per_m2": 1.66, "first_layer_above_highest_ceramic_atom_angstrom": 2.35, "first_layer_to_nearest_ceramic_atom": {"Zn–O": {"least_angstrom": 1.98, "mean_angstrom": 3.01, "film_atoms": 11, "film_atoms_near_the_least": 3, "near_means_within_angstrom": 0.35}, "Zn–V": {"least_angstrom": 3.21, "mean_angstrom": 4.06, "film_atoms": 11, "film_atoms_near_the_least": 2, "near_means_within_angstrom": 0.35}, "Zn–Sr": {"least_angstrom": 3.5, "mean_angstrom": 4.01, "film_atoms": 11, "film_atoms_near_the_least": 5, "near_means_within_angstrom": 0.35}}, "in_the_top_angstrom_of_a_cell_of_the_bare_face": "1 O", "area_angstrom2": 61.8, "film_principal_strains": [0.0052, -0.0574], "angle_as_laid_between_film_shortest_in_plane_bond_and_face_shortest_repeat_degrees": 11.4, "k_mesh": [4, 3, 1], "crystals": ["SrVO₃ is indexed in Pm-3m, with a = 3.818 Å, as DFT relaxed it. It started from the Crystallography Open Database's entry 1512117, which PET-MAD relaxed first."], "structure_relaxed_by_PET_MAD": {"cell_angstrom": [[-5.399, 3.818, 0.0], [-5.399, -7.636, 0.0], [0.0, 0.0, 31.4]], "elements": ["O", "O", "O", "V", "V", "V", "O", "O", "O", "Sr", "Sr", "Sr", "O", "O", "O", "O", "O", "O", "V", "V", "V", "O", "O", "O", "Sr", "Sr", "Sr", "O", "O", "O", "O", "O", "O", "V", "V", "V", "O", "O", "O", "Sr", "Sr", "Sr", "O", "O", "O", "O", "O", "O", "V", "V", "V", "O", "O", "O", "Sr", "Sr", "Sr", "O", "O", "O", "Zn", "Zn", "Zn", "Zn", "Zn", "Zn", "Zn", "Zn", "Zn", "Zn", "Zn", "Zn", "Zn", "Zn", "Zn", "Zn", "Zn", "Zn", "Zn", "Zn", "Zn", "Zn", "Zn", "Zn", "Zn", "Zn", "Zn", "Zn", "Zn", "Zn", "Zn", "Zn", "Zn", "Zn", "Zn", "Zn", "Zn", "Zn", "Zn", "Zn", "Zn", "Zn", "Zn", "Zn"], "positions_angstrom": [[-6.688, -1.908, 5.5], [-6.688, -5.726, 5.5], [-6.688, 1.91, 5.5], [-7.924, -1.9, 6.653], [-7.924, -5.718, 6.653], [-2.525, -1.9, 6.653], [-8.222, -3.819, 6.605], [-2.823, -0.001, 6.605], [-2.823, -3.819, 6.605], [-5.414, -3.814, 6.672], [-0.014, 0.004, 6.672], [-5.414, 0.004, 6.672], [-6.87, -1.909, 8.088], [-6.87, -5.727, 8.088], [-1.47, -1.909, 8.088], [-4.181, -5.727, 7.831], [-4.181, 1.909, 7.831], [-4.181, -1.909, 7.831], [-5.418, -1.91, 9.356], [-5.418, -5.728, 9.356], [-5.418, 1.908, 9.356], [-5.41, -3.817, 9.327], [-0.011, 0.0, 9.327], [-5.41, 0.0, 9.327], [-8.165, -3.818, 9.336], [-2.765, 0.0, 9.336], [-2.765, -3.818, 9.336], [-4.049, -5.727, 10.686], [-4.049, 1.909, 10.686], [-4.049, -1.909, 10.686], [-6.749, -1.909, 10.686], [-6.749, -5.727, 10.686], [-1.35, -1.909, 10.686], [-8.119, -1.905, 12.03], [-2.73, 1.904, 12.034], [-2.716, -1.908, 12.036], [-8.107, -3.816, 12.069], [-2.702, 0.001, 12.068], [-2.706, -3.818, 12.062], [-5.458, -3.813, 12.012], [-0.059, -0.002, 12.019], [-5.457, 0.002, 12.021], [-6.842, -1.904, 13.563], [-6.852, -5.721, 13.563], [-1.452, -1.922, 13.55], [-4.134, -5.717, 13.331], [-4.147, 1.902, 13.314], [-4.147, -1.909, 13.312], [-5.262, -1.9, 14.687], [-5.296, -5.71, 14.675], [-5.287, 1.925, 14.69], [-5.485, -3.812, 14.783], [-0.093, -0.005, 14.746], [-5.468, -0.004, 14.793], [-8.123, -3.806, 14.749], [-2.721, 0.012, 14.808], [-2.712, -3.827, 14.768], [-9.446, -1.952, 15.975], [-3.95, 1.95, 15.914], [-3.965, -1.923, 15.919], [-12.061, -4.386, 18.261], [-9.589, -5.139, 17.814], [-12.546, -1.969, 18.48], [-14.224, -6.029, 17.798], [-11.69, -6.84, 18.025], [-14.58, -3.673, 18.788], [-16.059, -7.833, 18.63], [-13.583, -8.469, 18.302], [-16.574, -5.402, 18.733], [-15.519, -10.254, 17.763], [-13.196, -11.005, 18.752], [-13.244, -5.19, 20.613], [-10.733, -5.82, 20.352], [-13.739, -2.725, 21.157], [-15.162, -6.931, 21.095], [-12.713, -7.541, 21.106], [-10.272, -8.239, 21.204], [-17.182, -8.641, 21.022], [-14.766, -9.394, 20.405], [-12.289, -9.988, 21.162], [-11.288, -3.459, 21.078], [-14.268, -11.726, 21.216], [-11.811, -4.758, 23.53], [-9.356, -5.452, 23.53], [-12.302, -2.329, 23.53], [-13.774, -6.494, 23.53], [-11.32, -7.188, 23.53], [-14.265, -4.064, 23.53], [-15.737, -8.229, 23.53], [-13.283, -8.923, 23.53], [-16.228, -5.8, 23.53], [-15.246, -10.659, 23.53], [-12.792, -11.353, 23.53], [-13.283, -5.105, 25.9], [-10.829, -5.8, 25.9], [-13.774, -2.676, 25.9], [-15.246, -6.841, 25.9], [-12.792, -7.535, 25.9], [-10.338, -8.229, 25.9], [-17.21, -8.576, 25.9], [-14.756, -9.27, 25.9], [-12.302, -9.964, 25.9], [-11.32, -3.37, 25.9], [-14.265, -11.7, 25.9]]}, "structure_relaxed_by_DFT": {"cell_angstrom": [[-5.399, 3.818, 0.0], [-5.399, -7.636, 0.0], [0.0, 0.0, 31.4]], "elements": ["O", "O", "O", "V", "V", "V", "O", "O", "O", "Sr", "Sr", "Sr", "O", "O", "O", "O", "O", "O", "V", "V", "V", "O", "O", "O", "Sr", "Sr", "Sr", "O", "O", "O", "O", "O", "O", "V", "V", "V", "O", "O", "O", "Sr", "Sr", "Sr", "O", "O", "O", "O", "O", "O", "V", "V", "V", "O", "O", "O", "Sr", "Sr", "Sr", "O", "O", "O", "Zn", "Zn", "Zn", "Zn", "Zn", "Zn", "Zn", "Zn", "Zn", "Zn", "Zn", "Zn", "Zn", "Zn", "Zn", "Zn", "Zn", "Zn", "Zn", "Zn", "Zn", "Zn", "Zn", "Zn", "Zn", "Zn", "Zn", "Zn", "Zn", "Zn", "Zn", "Zn", "Zn", "Zn", "Zn", "Zn", "Zn", "Zn", "Zn", "Zn", "Zn", "Zn", "Zn", "Zn"], "positions_angstrom": [[-6.688, -1.908, 5.5], [-6.688, -5.726, 5.5], [-6.688, 1.91, 5.5], [-7.924, -1.9, 6.653], [-7.924, -5.718, 6.653], [-2.525, -1.9, 6.653], [-8.222, -3.819, 6.605], [-2.823, -0.001, 6.605], [-2.823, -3.819, 6.605], [-5.414, -3.814, 6.672], [-0.014, 0.004, 6.672], [-5.414, 0.004, 6.672], [-6.87, -1.909, 8.088], [-6.87, -5.727, 8.088], [-1.47, -1.909, 8.088], [-4.181, -5.727, 7.831], [-4.181, 1.909, 7.831], [-4.181, -1.909, 7.831], [-5.418, -1.91, 9.356], [-5.418, -5.728, 9.356], [-5.418, 1.908, 9.356], [-5.41, -3.817, 9.327], [-0.011, 0.0, 9.327], [-5.41, 0.0, 9.327], [-8.165, -3.818, 9.336], [-2.765, 0.0, 9.336], [-2.765, -3.818, 9.336], [-4.049, -5.727, 10.686], [-4.049, 1.909, 10.686], [-4.049, -1.909, 10.686], [-6.749, -1.909, 10.686], [-6.749, -5.727, 10.686], [-1.35, -1.909, 10.686], [-8.111, -1.909, 12.021], [-2.722, 1.903, 12.027], [-2.712, -1.91, 12.028], [-8.111, -3.817, 12.056], [-2.703, -0.003, 12.057], [-2.708, -3.821, 12.046], [-5.451, -3.817, 12.015], [-0.051, -0.002, 12.02], [-5.449, -0.003, 12.021], [-6.839, -1.907, 13.547], [-6.857, -5.718, 13.536], [-1.459, -1.935, 13.544], [-4.148, -5.717, 13.31], [-4.166, 1.892, 13.296], [-4.16, -1.911, 13.29], [-5.257, -1.909, 14.683], [-5.296, -5.725, 14.666], [-5.289, 1.91, 14.682], [-5.484, -3.82, 14.785], [-0.113, -0.009, 14.734], [-5.472, -0.011, 14.806], [-8.12, -3.807, 14.738], [-2.726, 0.006, 14.784], [-2.728, -3.848, 14.742], [-9.436, -1.982, 15.932], [-3.943, 1.957, 15.878], [-3.914, -1.933, 15.877], [-12.063, -4.39, 18.286], [-9.601, -5.148, 17.786], [-12.566, -1.976, 18.526], [-14.198, -6.039, 17.77], [-11.671, -6.831, 18.127], [-14.584, -3.694, 18.738], [-16.054, -7.859, 18.546], [-13.595, -8.474, 18.32], [-16.561, -5.417, 18.631], [-15.526, -10.261, 17.739], [-13.187, -10.988, 18.62], [-13.226, -5.156, 20.743], [-10.737, -5.83, 20.473], [-13.721, -2.707, 21.072], [-15.171, -6.902, 20.994], [-12.733, -7.57, 20.968], [-10.288, -8.255, 21.097], [-17.181, -8.624, 20.946], [-14.743, -9.353, 20.497], [-12.271, -10.004, 21.045], [-11.263, -3.418, 20.964], [-14.256, -11.733, 21.082], [-11.805, -4.75, 23.366], [-9.351, -5.444, 23.366], [-12.296, -2.32, 23.366], [-13.768, -6.485, 23.366], [-11.314, -7.179, 23.366], [-14.259, -4.056, 23.366], [-15.732, -8.221, 23.366], [-13.277, -8.915, 23.366], [-16.222, -5.791, 23.366], [-15.241, -10.65, 23.366], [-12.786, -11.344, 23.366], [-13.277, -5.097, 25.737], [-10.823, -5.791, 25.737], [-13.768, -2.667, 25.737], [-15.241, -6.832, 25.737], [-12.786, -7.526, 25.737], [-10.332, -8.221, 25.737], [-17.204, -8.568, 25.737], [-14.75, -9.262, 25.737], [-12.296, -9.956, 25.737], [-11.314, -3.362, 25.737], [-14.259, -11.691, 25.737]]}, "notes_on_the_results": {"known_limit": "The work to part is the strained film's, while the metal's surface energy is the unstrained one. The contact angle, the cap on the work of adhesion and any interface energy therefore mix the two, and may be biased where the strain changes the film's area by over 5%, as it does in this cell. The size of that bias wasn't calculated. There is no Hubbard U, and no spin unless the metal is a magnet, so the oxide's metal ions at the cut face may be poorly described. "}, "run_times": ["search of a film's placings with PET-MAD (104 atoms): 148 s on 16 vCPUs (AMD EPYC).", "r²SCAN+rVV10 relaxation of a slab, 5 runs (44 to 104 atoms): 46 to 331 s each on 16 vCPUs (AMD EPYC, Intel Xeon)."]}